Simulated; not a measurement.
{"formula": "MgPd2Sn2", "space_group": "Pmmn", "property": "optical response and colour of a metal", "method": {"name": "r²SCAN", "program": "dft", "known_error": "In our tests on 21 metals, its reflectance near 633 nm missed the measured one by 4 percentage points in the median, but by 19 to 28 in copper, TiN and AuAl₂, and in an earlier test by 38 in VN."}, "notes": ["The spectrum is that of independent particles, without local fields or spin–orbit coupling. The free electrons' damping isn't calculated, but taken as 0.1 eV. The transitions between bands are smeared by 0.1 eV, and their lifetimes, which would smooth peaks and dips, are left out.", "A reflectance is a flat surface's at normal incidence, and the colour is that of its mirror reflection in daylight. They and ε are means over polarisations. The film is free-standing and has that mean ε, and the sunlight is AM1.5G. The sphere is far smaller than the wavelength, and a value for a range is a mean over photon energy.", "The lowest plasmon is taken as the first energy at which ε₁ rises through zero with an ε₂ under 2, or under 5 if that zero is sharp. The strongest peak of energy loss can lie far higher. Over 8 eV ε₁ often grazes zero, so the plasmon can be many eV wide, and another zero could have counted. Its energy hasn't been tested against measurement."], "values": {"unscreened_plasma_energy_of_free_electrons_eV": 5.47, "least_unscreened_plasma_energy_over_polarisations_eV": 3.95, "polarisation_of_plasmon_and_onset": "along a", "lowest_plasmon_eV": 13.52, "interband_onset_eV": null, "reflectance_percent": {"450 nm": 51, "550 nm": 64, "633 nm": 65, "650 nm": 65}, "permittivity_at_633_nm": {"ε1": -8.6, "ε2": 18}, "interband_ε2": {"0.5 eV": 41, "0.75 eV": 37, "1 eV": 27, "1.25 eV": 25, "1.5 eV": 25, "2 eV": 18, "3 eV": 8.9, "5 eV": 7.5}, "plasmonic_quality_−ε1/ε2_at_633_nm": 0.46, "colour_CIELAB": {"L*": 83, "a*": -2, "b*": 11, "C*": 11}, "sunlight_absorbed_by_an_opaque_piece_percent": 35, "daylight_through_a_10_nm_film_percent": 28, "width_of_hyperbolic_range_eV": 0.0, "absorption_of_a_small_sphere_in_water_um2_per_um3": {"400 to 700 nm": 22, "700 to 1350 nm": 4.9}, "mean_interband_ε2_from_800_to_2500_nm": 30}, "structure": {"origin_choice": 2, "cell": {"a": 4.51, "b": 4.586, "c": 9.514}, "sites": [["Mg", "2a", 0.25, 0.25, 0.1714], ["Pd", "2b", 0.25, 0.75, 0.0027], ["Pd", "2b", 0.25, 0.75, 0.3326], ["Sn", "2a", 0.25, 0.25, 0.4959], ["Sn", "2a", 0.25, 0.25, 0.8319]], "relaxed_in": "r²SCAN", "starting_structure": "a calculated one from the Alexandria database"}, "ground_state": {"method": "r²SCAN", "program": "dft", "energy_above_hull_meV_per_atom": 0, "magnetic_order": "none"}, "notes_on_the_results": {"notes": ["The free electrons' plasma energy is 5.47 eV (6.2 along a, 6.0 along b and 3.9 along c). The plasmon is given for light polarised along a, where the crystal conducts best. With the transitions between bands, the lowest plasmon lies at 13.52 eV, where that polarisation's ε₁ rises through zero and ε₂, with the free electrons' part, is 1.0.", "For light polarised along a, the ε₂ of the transitions between bands is already over 1 at 0.3 eV, the lowest energy that is looked at, so no onset is given. A clear window, in which it stays under 1 just above the plasmon, is looked for only where the plasmon lies under 5 eV.", "At 633 nm, by axis, ε is −12 + 16i along a, −12 + 14i along b and −1.7 + 26i along c. Depending on the polarisation, it reflects 68% along a, 69% along b and 59% along c, a contrast of 10 points.", "The absorption of a small sphere of it in water has no strong, clear peak between 0.5 and 5 eV, but rises to 68 μm² per μm³ by 5 eV. The sphere's plasmon needs ε₁ near −3.5 and a small ε₂.", "From 3.45 eV to 4.59 eV, ε₁ is negative for one polarisation and positive for another, and that is the widest of several such stretches. But to count as hyperbolic it has to be larger in size than ε₂ in both, and no such range is 0.05 eV wide. Within that stretch it comes nearest at 4.26 eV, where ε is −0.57 + 7.5i along a, 1.1 + 7.8i along b and −1.1 + 7.3i along c."]}, "run_times": {"this_property": ["r²SCAN single point with independent-particle optics (10 atoms, 294 k-points, 147-point k-mesh for the optics, 153 bands, k·p interpolation between the k-points): 2.2 min on 4 vCPUs (AMD EPYC)."]}}